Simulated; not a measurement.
{"formula": "KSr2TaO5", "space_group": "Immm", "property": "spin–orbit splittings at the band edges", "method": {"name": "r²SCAN with spin–orbit coupling", "program": "dft", "known_error": "In our tests on 11 semiconductors with no atom heavier than tellurium, r²SCAN's split-off energies were typically 5% under the measured ones (in Carrier and Wei, arXiv:cond-mat/0403409), while its gaps are usually too narrow, and its spin splittings have had only one test against measurement (Sakano et al., arXiv:1205.3005)."}, "notes": ["The bands, and so the gap, were made self-consistent with spin–orbit coupling, with no atom moved.", "The crystal has an inversion, which with time reversal keeps every level twofold, so no band's spins are split.", "Coordinates of k are in the reciprocal axes of the conventional cell.", "The remaining notes are on the crystal's structure and ground state.", "In a wide-gap oxide of Ti, V, Nb, Ta, Mo or W, the gap in r²SCAN is typically 0 to 15% below the measured edge of absorption, by our tests."], "values": {"r²SCAN_gap_without_the_coupling_eV": 3.91, "r²SCAN_gap_with_the_coupling_eV": 3.81, "valence_top_at": "near k = (0.17, 0, 1)", "conduction_bottom_at": "Γ", "valence_spin_splitting_meV": 0, "valence_spin_splitting_coefficient_α_eV_Å": 0, "conduction_spin_splitting_meV": 0, "conduction_spin_splitting_coefficient_α_eV_Å": 0}, "structure": {"cell": {"a": 3.993, "b": 6.188, "c": 11.526}, "sites": [["K", "2a", 0, 0, 0], ["Sr", "4j", 0.5, 0, 0.2766], ["Ta", "2c", 0.5, 0.5, 0], ["O", "2d", 0.5, 0, 0.5], ["O", "8l", 0, 0.2179, 0.3721]], "relaxed_in": "r²SCAN", "starting_structure": "a calculated one from the Alexandria database"}, "ground_state": {"method": "r²SCAN", "program": "dft", "energy_above_hull_meV_per_atom": 4, "magnetic_order": "none"}, "notes_on_the_results": {"notes": ["Without the coupling, the conduction edge at Γ has three levels within 201 meV. With it, the second pair of levels there lies 158 meV higher than the first, and the third 380 meV higher. The closest fit to one threefold level has a split-off energy of 260 meV, with the reverse of the coupling's sign in p orbitals. That doesn't count as a value, since the fit misses one of the levels by 32 meV.", "Without the coupling, the valence edge isn't a threefold level that lies clear of the other bands, so it gets no split-off energy."]}, "run_times": {"this_property": ["r²SCAN+SOC single point with band energies (9 atoms, 72 k-points, with a search for the band edges over many further k-points): 12 s on 16 vCPUs (Intel Xeon)."]}}